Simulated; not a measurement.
{"material": "amorphous Tb₀.₆Hf₀.₄O₁.₇ on GaN", "family": "amorphous insulators on GaN and silicon carbide", "design": {"channel": "GaN", "host": "Tb", "guest": "Hf", "share": 0.4, "nitrogen": 0}, "what": "one periodic stack of partly crystallised Tb₀.₆Hf₀.₄O₁.₇ and GaN(0001), with two interfaces", "formula": "Ga120Hf16Tb24H18N120O77", "method": "Quenched from the melt with the learned potential PET-MAD, and partly relaxed in r²SCAN (our DFT code) with the channel's inner planes held. The barriers use this stack's line-up, HSE06 edges for the channel, and dielectric-dependent PBE0 edges for the vibrating glass. The channel is two mirrored halves, whose backs are capped with hydrogen and face each other across a gap.", "check_against_measurements": {"summary": "Barriers for holes were compared with 18 photoemission values from three groups, mostly of simple oxides on GaN. A change of insulator within one group's values was 0.63 eV off, against 1.03 eV for predicting no change, but among the metal oxides alone it was hardly better than predicting no change. Barriers for electrons failed the same check (1.6 eV off, no better than no change), and oxynitrides, the interface's own dipole and the other properties are unchecked.", "properties": {"barrier for holes": {"bar": "missed, with an error in a change of 0.63 eV, where 0.5 was allowed and predicting no change gives 1.03", "least_change_taken_as_resolved": "0.65 eV"}}, "failed": {"barrier for electrons": "an error in a change of 1.63 eV, against a bar of 0.50 and 1.60 for predicting no change"}}, "known_limit": "Against 12 measured cases on GaN and SiC, ten of this method's conduction edges were within about 0.8 eV, as often high as low. MgO's was about 3 eV too low, and that of an oxide of Al and Ti 1.5 eV too high. So a change in the barrier for electrons between insulators was no better than predicting none. Where our DFT code holds a lanthanide's 4f shell in the core, it uses pslibrary's PAW files with an added f projector. That projector was set by agreement with VASP, so a repeat in VASP isn't wholly independent.", "caveats": ["The learned potential treated Tb as Y. DFT has Tb with its 4f shell in the core, so the edges leave out any 4f levels.", "By our own rule, a cell is partly crystallised if its cations' strongest Bragg peak is over half a perfect crystal's. Glassy ones have 0.15 to 0.4 of it, and some lie between.", "The hybrid's gaps of these glasses can miss those of real films by about 2 eV either way. Silica's is 9.9 eV against a measured 8.9 (Afanas'ev and Stesmans, 2000), and MgO's barriers on GaN are 2.3 eV for holes and 0.1 for electrons, against a measured 1.2 and 2.8 (Supardan and colleagues, 2019)."], "quench_ps": 13.8, "partly_crystallised": true, "strongest_bragg_peak_of_the_cations": 0.741, "barriers_ev": {"electrons": 1.031, "holes": 1.717}, "r2scan_gap_at_one_k_point_ev": 2.359, "largest_force_left_ev_angstrom": 0.11, "structure_from_learned_potential": {"lattice_angstrom": [[9.567, 5.524, 0.0], [-9.567, 5.524, 0.0], [0.0, 0.0, 45.141]], "sites_fractional": [["Ga", 0.0038, 0.4993, 0.6214], ["Ga", 0.1674, 0.8295, 0.6204], ["Ga", 0.9951, 0.0012, 0.6211], ["Ga", 0.1618, 0.3277, 0.6216], ["Ga", 0.3328, 0.6638, 0.6233], ["Ga", 0.3298, 0.163, 0.6216], ["Ga", 0.5012, 0.4985, 0.6233], ["Ga", 0.6673, 0.8266, 0.6197], ["Ga", 0.5005, 0.9921, 0.6202], ["Ga", 0.6621, 0.327, 0.62], ["Ga", 0.8348, 0.662, 0.6216], ["Ga", 0.8255, 0.1576, 0.6231], ["N", 0.1681, 0.664, 0.6064], ["N", 0.3348, 0.9982, 0.6076], ["N", 0.165, 0.1636, 0.6069], ["N", 0.3323, 0.4961, 0.609], ["N", 0.4993, 0.8256, 0.6069], ["N", 0.4964, 0.3314, 0.6076], ["N", 0.6669, 0.6598, 0.6071], ["N", 0.8289, 0.9965, 0.6063], ["N", 0.6647, 0.1613, 0.6067], ["N", 0.8334, 0.4952, 0.6075], ["N", 0.9992, 0.8329, 0.6081], ["N", 0.994, 0.3266, 0.6084], ["Ga", 0.1673, 0.6662, 0.5638], ["Ga", 0.3338, 0.0002, 0.5641], ["Ga", 0.1666, 0.1664, 0.564], ["Ga", 0.3335, 0.4998, 0.565], ["Ga", 0.4994, 0.8318, 0.5639], ["Ga", 0.4992, 0.3335, 0.5643], ["Ga", 0.6665, 0.6652, 0.564], ["Ga", 0.8329, 0.0001, 0.5637], ["Ga", 0.6671, 0.1659, 0.5638], ["Ga", 0.8337, 0.4996, 0.5642], ["Ga", 0.9998, 0.8334, 0.5644], ["Ga", 0.9988, 0.3321, 0.5646], ["N", 0.0, 0.5, 0.5498], ["N", 0.1667, 0.8333, 0.5498], ["N", 0.0, 0.0, 0.5498], ["N", 0.1667, 0.3333, 0.5498], ["N", 0.3333, 0.6667, 0.5498], ["N", 0.3333, 0.1667, 0.5498], ["N", 0.5, 0.5, 0.5498], ["N", 0.6667, 0.8333, 0.5498], ["N", 0.5, 0.0, 0.5498], ["N", 0.6667, 0.3333, 0.5498], ["N", 0.8333, 0.6667, 0.5498], ["N", 0.8333, 0.1667, 0.5498], ["Ga", 0.0, 0.5, 0.5065], ["Ga", 0.1667, 0.8333, 0.5065], ["Ga", 0.0, 0.0, 0.5065], ["Ga", 0.1667, 0.3333, 0.5065], ["Ga", 0.3333, 0.6667, 0.5065], ["Ga", 0.3333, 0.1667, 0.5065], ["Ga", 0.5, 0.5, 0.5065], ["Ga", 0.6667, 0.8333, 0.5065], ["Ga", 0.5, 0.0, 0.5065], ["Ga", 0.6667, 0.3333, 0.5065], ["Ga", 0.8333, 0.6667, 0.5065], ["Ga", 0.8333, 0.1667, 0.5065], ["N", 0.1667, 0.6667, 0.4923], ["N", 0.3333, 1.0, 0.4923], ["N", 0.1667, 0.1667, 0.4923], ["N", 0.3333, 0.5, 0.4923], ["N", 0.5, 0.8333, 0.4923], ["N", 0.5, 0.3333, 0.4923], ["N", 0.6667, 0.6667, 0.4923], ["N", 0.8333, 1.0, 0.4923], ["N", 0.6667, 0.1667, 0.4923], ["N", 0.8333, 0.5, 0.4923], ["N", 0.0, 0.8333, 0.4923], ["N", 1.0, 0.3333, 0.4923], ["Ga", 0.1667, 0.6667, 0.449], ["Ga", 0.3333, 1.0, 0.449], ["Ga", 0.1667, 0.1667, 0.449], ["Ga", 0.3333, 0.5, 0.449], ["Ga", 0.5, 0.8333, 0.449], ["Ga", 0.5, 0.3333, 0.449], ["Ga", 0.6667, 0.6667, 0.449], ["Ga", 0.8333, 1.0, 0.449], ["Ga", 0.6667, 0.1667, 0.449], ["Ga", 0.8333, 0.5, 0.449], ["Ga", 0.0, 0.8333, 0.449], ["Ga", 1.0, 0.3333, 0.449], ["N", 0.0, 0.5, 0.4348], ["N", 0.1667, 0.8333, 0.4348], ["N", 0.0, 0.0, 0.4348], ["N", 0.1667, 0.3333, 0.4348], ["N", 0.3333, 0.6667, 0.4348], ["N", 0.3333, 0.1667, 0.4348], ["N", 0.5, 0.5, 0.4348], ["N", 0.6667, 0.8333, 0.4348], ["N", 0.5, 0.0, 0.4348], ["N", 0.6667, 0.3333, 0.4348], ["N", 0.8333, 0.6667, 0.4348], ["N", 0.8333, 0.1667, 0.4348], ["Ga", 0.0, 0.5, 0.3914], ["Ga", 0.1667, 0.8333, 0.3914], ["Ga", 0.0, 0.0, 0.3914], ["Ga", 0.1667, 0.3333, 0.3914], ["Ga", 0.3333, 0.6667, 0.3914], ["Ga", 0.3333, 0.1667, 0.3914], ["Ga", 0.5, 0.5, 0.3914], ["Ga", 0.6667, 0.8333, 0.3914], ["Ga", 0.5, 0.0, 0.3914], ["Ga", 0.6667, 0.3333, 0.3914], ["Ga", 0.8333, 0.6667, 0.3914], ["Ga", 0.8333, 0.1667, 0.3914], ["N", 0.1667, 0.6667, 0.3772], ["N", 0.3333, 1.0, 0.3772], ["N", 0.1667, 0.1667, 0.3772], ["N", 0.3333, 0.5, 0.3772], ["N", 0.5, 0.8333, 0.3772], ["N", 0.5, 0.3333, 0.3772], ["N", 0.6667, 0.6667, 0.3772], ["N", 0.8333, 1.0, 0.3772], ["N", 0.6667, 0.1667, 0.3772], ["N", 0.8333, 0.5, 0.3772], ["N", 0.0, 0.8333, 0.3772], ["N", 1.0, 0.3333, 0.3772], ["H", 0.3333, 1.0, 0.3546], ["H", 0.1667, 0.1667, 0.3546], ["H", 0.3333, 0.5, 0.3546], ["H", 0.5, 0.8333, 0.3546], ["H", 0.6667, 0.6667, 0.3546], ["H", 0.6667, 0.1667, 0.3546], ["H", 0.8333, 0.5, 0.3546], ["H", 0.0, 0.8333, 0.3546], ["H", 1.0, 0.3333, 0.3546], ["Ga", 0.0003, 0.5035, 0.9987], ["Ga", 0.168, 0.8391, 0.9988], ["Ga", 0.0011, 0.9997, 0.0], ["Ga", 0.1613, 0.3327, 0.9986], ["Ga", 0.3346, 0.6689, 0.9986], ["Ga", 0.3312, 0.176, 0.9999], ["Ga", 0.507, 0.5043, 0.0028], ["Ga", 0.6724, 0.8334, 0.9999], ["Ga", 0.5002, 0.0022, 0.999], ["Ga", 0.6602, 0.3304, 0.0006], ["Ga", 0.8386, 0.6693, 0.002], ["Ga", 0.8279, 0.1716, 0.0], ["N", 0.1679, 0.6707, 0.013], ["N", 0.3336, 0.0058, 0.0128], ["N", 0.1631, 0.1692, 0.0144], ["N", 0.3323, 0.5006, 0.0126], ["N", 0.5023, 0.8343, 0.013], ["N", 0.4987, 0.335, 0.0158], ["N", 0.6719, 0.6706, 0.016], ["N", 0.8351, 0.0048, 0.0132], ["N", 0.6622, 0.1654, 0.0152], ["N", 0.8321, 0.4975, 0.0139], ["N", 0.0045, 0.8373, 0.015], ["N", 0.9992, 0.3376, 0.0137], ["Ga", 0.1668, 0.6673, 0.0568], ["Ga", 0.3335, 0.0009, 0.0567], ["Ga", 0.1664, 0.1672, 0.0574], ["Ga", 0.3326, 0.4999, 0.0568], ["Ga", 0.5004, 0.8336, 0.0568], ["Ga", 0.4999, 0.333, 0.0582], ["Ga", 0.6676, 0.6676, 0.0584], ["Ga", 0.8338, 0.0009, 0.0569], ["Ga", 0.666, 0.1662, 0.0578], ["Ga", 0.8333, 0.4991, 0.0572], ["Ga", 0.0013, 0.8344, 0.0578], ["Ga", 0.0002, 0.3341, 0.057], ["N", 0.0, 0.5, 0.0717], ["N", 0.1667, 0.8333, 0.0717], ["N", 0.0, 0.0, 0.0717], ["N", 0.1667, 0.3333, 0.0717], ["N", 0.3333, 0.6667, 0.0717], ["N", 0.3333, 0.1667, 0.0717], ["N", 0.5, 0.5, 0.0717], ["N", 0.6667, 0.8333, 0.0717], ["N", 0.5, 0.0, 0.0717], ["N", 0.6667, 0.3333, 0.0717], ["N", 0.8333, 0.6667, 0.0717], ["N", 0.8333, 0.1667, 0.0717], ["Ga", 0.0, 0.5, 0.1151], ["Ga", 0.1667, 0.8333, 0.1151], ["Ga", 0.0, 0.0, 0.1151], ["Ga", 0.1667, 0.3333, 0.1151], ["Ga", 0.3333, 0.6667, 0.1151], ["Ga", 0.3333, 0.1667, 0.1151], ["Ga", 0.5, 0.5, 0.1151], ["Ga", 0.6667, 0.8333, 0.1151], ["Ga", 0.5, 0.0, 0.1151], ["Ga", 0.6667, 0.3333, 0.1151], ["Ga", 0.8333, 0.6667, 0.1151], ["Ga", 0.8333, 0.1667, 0.1151], ["N", 0.1667, 0.6667, 0.1293], ["N", 0.3333, 1.0, 0.1293], ["N", 0.1667, 0.1667, 0.1293], ["N", 0.3333, 0.5, 0.1293], ["N", 0.5, 0.8333, 0.1293], ["N", 0.5, 0.3333, 0.1293], ["N", 0.6667, 0.6667, 0.1293], ["N", 0.8333, 1.0, 0.1293], ["N", 0.6667, 0.1667, 0.1293], ["N", 0.8333, 0.5, 0.1293], ["N", 0.0, 0.8333, 0.1293], ["N", 1.0, 0.3333, 0.1293], ["Ga", 0.1667, 0.6667, 0.1726], ["Ga", 0.3333, 1.0, 0.1726], ["Ga", 0.1667, 0.1667, 0.1726], ["Ga", 0.3333, 0.5, 0.1726], ["Ga", 0.5, 0.8333, 0.1726], ["Ga", 0.5, 0.3333, 0.1726], ["Ga", 0.6667, 0.6667, 0.1726], ["Ga", 0.8333, 1.0, 0.1726], ["Ga", 0.6667, 0.1667, 0.1726], ["Ga", 0.8333, 0.5, 0.1726], ["Ga", 0.0, 0.8333, 0.1726], ["Ga", 1.0, 0.3333, 0.1726], ["N", 0.0, 0.5, 0.1868], ["N", 0.1667, 0.8333, 0.1868], ["N", 0.0, 0.0, 0.1868], ["N", 0.1667, 0.3333, 0.1868], ["N", 0.3333, 0.6667, 0.1868], ["N", 0.3333, 0.1667, 0.1868], ["N", 0.5, 0.5, 0.1868], ["N", 0.6667, 0.8333, 0.1868], ["N", 0.5, 0.0, 0.1868], ["N", 0.6667, 0.3333, 0.1868], ["N", 0.8333, 0.6667, 0.1868], ["N", 0.8333, 0.1667, 0.1868], ["Ga", 0.0, 0.5, 0.2301], ["Ga", 0.1667, 0.8333, 0.2301], ["Ga", 0.0, 0.0, 0.2301], ["Ga", 0.1667, 0.3333, 0.2301], ["Ga", 0.3333, 0.6667, 0.2301], ["Ga", 0.3333, 0.1667, 0.2301], ["Ga", 0.5, 0.5, 0.2301], ["Ga", 0.6667, 0.8333, 0.2301], ["Ga", 0.5, 0.0, 0.2301], ["Ga", 0.6667, 0.3333, 0.2301], ["Ga", 0.8333, 0.6667, 0.2301], ["Ga", 0.8333, 0.1667, 0.2301], ["N", 0.1667, 0.6667, 0.2443], ["N", 0.3333, 1.0, 0.2443], ["N", 0.1667, 0.1667, 0.2443], ["N", 0.3333, 0.5, 0.2443], ["N", 0.5, 0.8333, 0.2443], ["N", 0.5, 0.3333, 0.2443], ["N", 0.6667, 0.6667, 0.2443], ["N", 0.8333, 1.0, 0.2443], ["N", 0.6667, 0.1667, 0.2443], ["N", 0.8333, 0.5, 0.2443], ["N", 0.0, 0.8333, 0.2443], ["N", 1.0, 0.3333, 0.2443], ["H", 0.3333, 1.0, 0.2669], ["H", 0.1667, 0.1667, 0.2669], ["H", 0.3333, 0.5, 0.2669], ["H", 0.5, 0.8333, 0.2669], ["H", 0.6667, 0.6667, 0.2669], ["H", 0.6667, 0.1667, 0.2669], ["H", 0.8333, 0.5, 0.2669], ["H", 0.0, 0.8333, 0.2669], ["H", 1.0, 0.3333, 0.2669], ["O", 0.6163, 0.2217, 0.8994], ["Tb", 0.3267, 0.3361, 0.6889], ["Tb", 0.2225, 0.172, 0.8705], ["Tb", 0.6068, 0.4044, 0.8759], ["Tb", 0.0691, 0.9195, 0.6878], ["O", 0.1909, 0.8501, 0.7195], ["O", 0.4889, 0.9484, 0.8474], ["O", 0.6967, 0.96, 0.8964], ["O", 0.8991, 0.4763, 0.8703], ["O", 0.9986, 0.0645, 0.7741], ["O", 0.8052, 0.1223, 0.6645], ["Tb", 0.0024, 0.7184, 0.7495], ["O", 0.0227, 0.5503, 0.7743], ["O", 0.5447, 0.0002, 0.7206], ["Tb", 0.359, 0.9701, 0.7542], ["Hf", 0.028, 0.3961, 0.871], ["Hf", 0.9492, 0.6828, 0.8639], ["O", 0.2569, 0.0155, 0.9016], ["O", 0.0007, 0.568, 0.7173], ["Tb", 0.6904, 0.1225, 0.8692], ["O", 0.2272, 0.4367, 0.7767], ["O", 0.6842, 0.8184, 0.959], ["O", 0.1461, 0.3366, 0.7199], ["O", 0.8659, 0.7918, 0.9086], ["O", 0.7183, 0.0115, 0.7768], ["Hf", 0.6891, 0.6616, 0.6891], ["O", 0.4253, 0.43, 0.7368], ["O", 0.1671, 0.8416, 0.9565], ["O", 0.3601, 0.8121, 0.9012], ["O", 0.1031, 0.1018, 0.7125], ["O", 0.7789, 0.9561, 0.8296], ["Tb", 0.0947, 0.9656, 0.8059], ["O", 0.8703, 0.2361, 0.8384], ["Tb", 0.4245, 0.6282, 0.749], ["O", 0.1695, 0.7529, 0.8483], ["O", 0.5156, 0.9785, 0.6611], ["O", 0.894, 0.2747, 0.775], ["O", 0.3837, 0.6315, 0.8291], ["O", 0.8035, 0.0376, 0.7183], ["O", 0.0699, 0.7394, 0.9034], ["Hf", 0.704, 0.6539, 0.9366], ["O", 0.8586, 0.6856, 0.9621], ["Tb", 0.4891, 0.1342, 0.6862], ["Hf", 0.2566, 0.4133, 0.821], ["Hf", 0.0636, 0.4441, 0.7416], ["O", 0.3255, 0.0797, 0.8409], ["O", 0.4034, 0.3085, 0.8986], ["O", 0.9014, 0.2968, 0.7156], ["Tb", 0.7226, 0.6307, 0.8076], ["O", 0.2457, 0.6123, 0.725], ["O", 0.0085, 0.5209, 0.9566], ["Tb", 0.3545, 0.4048, 0.9363], ["Tb", 0.8342, 0.9001, 0.873], ["O", 0.012, 0.9995, 0.9587], ["O", 0.4179, 0.3665, 0.8269], ["Hf", 0.1788, 0.6769, 0.6875], ["O", 0.8301, 0.6497, 0.6629], ["O", 0.1587, 0.5388, 0.9009], ["O", 0.6642, 0.2739, 0.7209], ["O", 0.3917, 0.7981, 0.7768], ["Hf", 0.563, 0.3564, 0.7435], ["Tb", 0.8575, 0.4035, 0.8114], ["Hf", 0.312, 0.9161, 0.8691], ["Tb", 0.5573, 0.853, 0.8092], ["O", 0.4938, 0.9955, 0.9579], ["O", 0.648, 0.3034, 0.6602], ["O", 0.6352, 0.3036, 0.9607], ["O", 0.0203, 0.5184, 0.6622], ["O", 0.6083, 0.7146, 0.7814], ["O", 0.6404, 0.2853, 0.8373], ["O", 0.1485, 0.3245, 0.9569], ["Tb", 0.8221, 0.437, 0.6889], ["O", 0.3258, 0.1621, 0.663], ["O", 0.88, 0.7931, 0.7161], ["O", 0.0947, 0.466, 0.8275], ["O", 0.1069, 0.1933, 0.824], ["O", 0.7412, 0.6469, 0.8567], ["O", 0.0361, 0.064, 0.899], ["Tb", 0.1945, 0.6771, 0.8049], ["O", 0.9008, 0.2545, 0.8999], ["O", 0.6035, 0.7586, 0.7165], ["O", 0.1702, 0.8449, 0.7824], ["O", 0.3239, 0.6714, 0.6636], ["Hf", 0.1686, 0.6739, 0.9338], ["O", 0.0154, 0.8901, 0.8509], ["Tb", 0.4518, 0.1461, 0.9345], ["O", 0.1686, 0.8245, 0.6612], ["Hf", 0.6425, 0.9396, 0.6873], ["O", 0.5108, 0.6316, 0.9099], ["O", 0.5594, 0.1621, 0.7738], ["O", 0.3017, 0.1316, 0.7818], ["Hf", 0.7288, 0.1533, 0.7438], ["O", 0.3898, 0.1894, 0.7237], ["Hf", 0.0618, 0.9048, 0.9262], ["Tb", 0.2058, 0.2231, 0.7525], ["O", 0.8925, 0.7887, 0.7808], ["O", 0.3328, 0.2127, 0.9598], ["O", 0.2239, 0.39, 0.8676], ["Hf", 0.989, 0.1798, 0.6912], ["O", 0.6906, 0.5152, 0.7167], ["O", 0.6729, 0.8095, 0.6609], ["O", 0.9143, 0.6159, 0.8209], ["O", 0.5125, 0.5065, 0.6658], ["Hf", 0.9029, 0.1282, 0.8044], ["Tb", 0.963, 0.1518, 0.9359], ["Tb", 0.5408, 0.8543, 0.9334], ["O", 0.5363, 0.5177, 0.9624], ["Hf", 0.4735, 0.2267, 0.8104], ["O", 0.6354, 0.4235, 0.7856], ["Tb", 0.7939, 0.8754, 0.7514], ["Tb", 0.3659, 0.6305, 0.8784], ["O", 0.9821, 0.0189, 0.6614], ["Tb", 0.8069, 0.3661, 0.9316], ["O", 0.3312, 0.6789, 0.9569], ["O", 0.8221, 0.1928, 0.9597], ["O", 0.1461, 0.309, 0.6624], ["O", 0.7205, 0.5049, 0.914]]}, "structure_after_r2scan": {"lattice_angstrom": [[9.567, 5.524, 0.0], [-9.567, 5.524, 0.0], [0.0, 0.0, 45.141]], "sites_fractional": [["Ga", 0.0044, 0.5, 0.6214], ["Ga", 0.1684, 0.8301, 0.6203], ["Ga", 0.9954, 0.0025, 0.6211], ["Ga", 0.1624, 0.3285, 0.6214], ["Ga", 0.3333, 0.6641, 0.6234], ["Ga", 0.3301, 0.1634, 0.6216], ["Ga", 0.5024, 0.4994, 0.6232], ["Ga", 0.6681, 0.8274, 0.6197], ["Ga", 0.5011, 0.9921, 0.6202], ["Ga", 0.662, 0.3268, 0.6199], ["Ga", 0.8352, 0.6624, 0.6216], ["Ga", 0.8263, 0.1584, 0.6229], ["N", 0.1689, 0.6646, 0.6065], ["N", 0.3358, 0.9988, 0.6076], ["N", 0.1655, 0.1643, 0.6068], ["N", 0.3332, 0.4967, 0.6089], ["N", 0.4998, 0.8258, 0.6069], ["N", 0.4967, 0.3318, 0.6075], ["N", 0.6678, 0.6608, 0.6071], ["N", 0.8293, 0.9972, 0.6062], ["N", 0.665, 0.1614, 0.6067], ["N", 0.8336, 0.4954, 0.6076], ["N", 1.0, 0.8337, 0.6083], ["N", 0.9947, 0.3274, 0.6083], ["Ga", 0.1674, 0.6663, 0.5639], ["Ga", 0.334, 0.0004, 0.5641], ["Ga", 0.1667, 0.1666, 0.564], ["Ga", 0.3337, 0.5, 0.565], ["Ga", 0.4995, 0.8318, 0.5639], ["Ga", 0.4992, 0.3336, 0.5643], ["Ga", 0.6666, 0.6653, 0.564], ["Ga", 0.8329, 0.0003, 0.5636], ["Ga", 0.6671, 0.1659, 0.5639], ["Ga", 0.8338, 0.4996, 0.5643], ["Ga", 0.9998, 0.8337, 0.5645], ["Ga", 0.9988, 0.3322, 0.5646], ["N", 0.0, 0.5, 0.5498], ["N", 0.1667, 0.8333, 0.5498], ["N", 0.0, 0.0, 0.5498], ["N", 0.1667, 0.3333, 0.5498], ["N", 0.3333, 0.6667, 0.5498], ["N", 0.3333, 0.1667, 0.5498], ["N", 0.5, 0.5, 0.5498], ["N", 0.6667, 0.8333, 0.5498], ["N", 0.5, 0.0, 0.5498], ["N", 0.6667, 0.3333, 0.5498], ["N", 0.8333, 0.6667, 0.5498], ["N", 0.8333, 0.1667, 0.5498], ["Ga", 0.0, 0.5, 0.5065], ["Ga", 0.1667, 0.8333, 0.5065], ["Ga", 0.0, 0.0, 0.5065], ["Ga", 0.1667, 0.3333, 0.5065], ["Ga", 0.3333, 0.6667, 0.5065], ["Ga", 0.3333, 0.1667, 0.5065], ["Ga", 0.5, 0.5, 0.5065], ["Ga", 0.6667, 0.8333, 0.5065], ["Ga", 0.5, 0.0, 0.5065], ["Ga", 0.6667, 0.3333, 0.5065], ["Ga", 0.8333, 0.6667, 0.5065], ["Ga", 0.8333, 0.1667, 0.5065], ["N", 0.1667, 0.6667, 0.4923], ["N", 0.3333, 1.0, 0.4923], ["N", 0.1667, 0.1667, 0.4923], ["N", 0.3333, 0.5, 0.4923], ["N", 0.5, 0.8333, 0.4923], ["N", 0.5, 0.3333, 0.4923], ["N", 0.6667, 0.6667, 0.4923], ["N", 0.8333, 1.0, 0.4923], ["N", 0.6667, 0.1667, 0.4923], ["N", 0.8333, 0.5, 0.4923], ["N", 0.0, 0.8333, 0.4923], ["N", 1.0, 0.3333, 0.4923], ["Ga", 0.1667, 0.6667, 0.449], ["Ga", 0.3333, 1.0, 0.449], ["Ga", 0.1667, 0.1667, 0.449], ["Ga", 0.3333, 0.5, 0.449], ["Ga", 0.5, 0.8333, 0.449], ["Ga", 0.5, 0.3333, 0.449], ["Ga", 0.6667, 0.6667, 0.449], ["Ga", 0.8333, 1.0, 0.449], ["Ga", 0.6667, 0.1667, 0.449], ["Ga", 0.8333, 0.5, 0.449], ["Ga", 0.0, 0.8333, 0.449], ["Ga", 1.0, 0.3333, 0.449], ["N", 0.0, 0.5, 0.4348], ["N", 0.1667, 0.8333, 0.4348], ["N", 0.0, 0.0, 0.4348], ["N", 0.1667, 0.3333, 0.4348], ["N", 0.3333, 0.6667, 0.4348], ["N", 0.3333, 0.1667, 0.4348], ["N", 0.5, 0.5, 0.4348], ["N", 0.6667, 0.8333, 0.4348], ["N", 0.5, 0.0, 0.4348], ["N", 0.6667, 0.3333, 0.4348], ["N", 0.8333, 0.6667, 0.4348], ["N", 0.8333, 0.1667, 0.4348], ["Ga", 0.0, 0.5, 0.3914], ["Ga", 0.1667, 0.8333, 0.3914], ["Ga", 0.0, 0.0, 0.3914], ["Ga", 0.1667, 0.3333, 0.3914], ["Ga", 0.3333, 0.6667, 0.3914], ["Ga", 0.3333, 0.1667, 0.3914], ["Ga", 0.5, 0.5, 0.3914], ["Ga", 0.6667, 0.8333, 0.3914], ["Ga", 0.5, 0.0, 0.3914], ["Ga", 0.6667, 0.3333, 0.3914], ["Ga", 0.8333, 0.6667, 0.3914], ["Ga", 0.8333, 0.1667, 0.3914], ["N", 0.1667, 0.6667, 0.3772], ["N", 0.3333, 1.0, 0.3772], ["N", 0.1667, 0.1667, 0.3772], ["N", 0.3333, 0.5, 0.3772], ["N", 0.5, 0.8333, 0.3772], ["N", 0.5, 0.3333, 0.3772], ["N", 0.6667, 0.6667, 0.3772], ["N", 0.8333, 1.0, 0.3772], ["N", 0.6667, 0.1667, 0.3772], ["N", 0.8333, 0.5, 0.3772], ["N", 0.0, 0.8333, 0.3772], ["N", 1.0, 0.3333, 0.3772], ["H", 0.3333, 1.0, 0.3546], ["H", 0.1667, 0.1667, 0.3546], ["H", 0.3333, 0.5, 0.3546], ["H", 0.5, 0.8333, 0.3546], ["H", 0.6667, 0.6667, 0.3546], ["H", 0.6667, 0.1667, 0.3546], ["H", 0.8333, 0.5, 0.3546], ["H", 0.0, 0.8333, 0.3546], ["H", 1.0, 0.3333, 0.3546], ["Ga", 0.0017, 0.5053, 0.999], ["Ga", 0.1683, 0.8405, 0.9989], ["Ga", 0.002, 0.0007, 0.0002], ["Ga", 0.1611, 0.3331, 0.9988], ["Ga", 0.3353, 0.6701, 0.9988], ["Ga", 0.3318, 0.1781, 0.0], ["Ga", 0.507, 0.5052, 0.0024], ["Ga", 0.6731, 0.8347, 0.0002], ["Ga", 0.5006, 0.0039, 0.9992], ["Ga", 0.6615, 0.3322, 0.0008], ["Ga", 0.8377, 0.6689, 0.0024], ["Ga", 0.8284, 0.1734, 0.0002], ["N", 0.1693, 0.6728, 0.0131], ["N", 0.3339, 0.0075, 0.0129], ["N", 0.1635, 0.1701, 0.0146], ["N", 0.3326, 0.5012, 0.0127], ["N", 0.5031, 0.8357, 0.013], ["N", 0.4998, 0.3368, 0.0158], ["N", 0.6717, 0.6714, 0.0161], ["N", 0.8362, 0.0064, 0.0133], ["N", 0.6626, 0.1669, 0.0154], ["N", 0.8334, 0.4982, 0.0143], ["N", 0.0042, 0.8376, 0.015], ["N", 0.9999, 0.3389, 0.0139], ["Ga", 0.1669, 0.6676, 0.0568], ["Ga", 0.3335, 0.0012, 0.0567], ["Ga", 0.1663, 0.1673, 0.0574], ["Ga", 0.3325, 0.4999, 0.0568], ["Ga", 0.5005, 0.8338, 0.0568], ["Ga", 0.5001, 0.3333, 0.0582], ["Ga", 0.6674, 0.6675, 0.0584], ["Ga", 0.8339, 0.0011, 0.057], ["Ga", 0.6659, 0.1664, 0.0578], ["Ga", 0.8334, 0.499, 0.0574], ["Ga", 0.0012, 0.8344, 0.0578], ["Ga", 0.0002, 0.3343, 0.0571], ["N", 0.0, 0.5, 0.0717], ["N", 0.1667, 0.8333, 0.0717], ["N", 0.0, 0.0, 0.0717], ["N", 0.1667, 0.3333, 0.0717], ["N", 0.3333, 0.6667, 0.0717], ["N", 0.3333, 0.1667, 0.0717], ["N", 0.5, 0.5, 0.0717], ["N", 0.6667, 0.8333, 0.0717], ["N", 0.5, 0.0, 0.0717], ["N", 0.6667, 0.3333, 0.0717], ["N", 0.8333, 0.6667, 0.0717], ["N", 0.8333, 0.1667, 0.0717], ["Ga", 0.0, 0.5, 0.1151], ["Ga", 0.1667, 0.8333, 0.1151], ["Ga", 0.0, 0.0, 0.1151], ["Ga", 0.1667, 0.3333, 0.1151], ["Ga", 0.3333, 0.6667, 0.1151], ["Ga", 0.3333, 0.1667, 0.1151], ["Ga", 0.5, 0.5, 0.1151], ["Ga", 0.6667, 0.8333, 0.1151], ["Ga", 0.5, 0.0, 0.1151], ["Ga", 0.6667, 0.3333, 0.1151], ["Ga", 0.8333, 0.6667, 0.1151], ["Ga", 0.8333, 0.1667, 0.1151], ["N", 0.1667, 0.6667, 0.1293], ["N", 0.3333, 1.0, 0.1293], ["N", 0.1667, 0.1667, 0.1293], ["N", 0.3333, 0.5, 0.1293], ["N", 0.5, 0.8333, 0.1293], ["N", 0.5, 0.3333, 0.1293], ["N", 0.6667, 0.6667, 0.1293], ["N", 0.8333, 1.0, 0.1293], ["N", 0.6667, 0.1667, 0.1293], ["N", 0.8333, 0.5, 0.1293], ["N", 0.0, 0.8333, 0.1293], ["N", 1.0, 0.3333, 0.1293], ["Ga", 0.1667, 0.6667, 0.1726], ["Ga", 0.3333, 1.0, 0.1726], ["Ga", 0.1667, 0.1667, 0.1726], ["Ga", 0.3333, 0.5, 0.1726], ["Ga", 0.5, 0.8333, 0.1726], ["Ga", 0.5, 0.3333, 0.1726], ["Ga", 0.6667, 0.6667, 0.1726], ["Ga", 0.8333, 1.0, 0.1726], ["Ga", 0.6667, 0.1667, 0.1726], ["Ga", 0.8333, 0.5, 0.1726], ["Ga", 0.0, 0.8333, 0.1726], ["Ga", 1.0, 0.3333, 0.1726], ["N", 0.0, 0.5, 0.1868], ["N", 0.1667, 0.8333, 0.1868], ["N", 0.0, 0.0, 0.1868], ["N", 0.1667, 0.3333, 0.1868], ["N", 0.3333, 0.6667, 0.1868], ["N", 0.3333, 0.1667, 0.1868], ["N", 0.5, 0.5, 0.1868], ["N", 0.6667, 0.8333, 0.1868], ["N", 0.5, 0.0, 0.1868], ["N", 0.6667, 0.3333, 0.1868], ["N", 0.8333, 0.6667, 0.1868], ["N", 0.8333, 0.1667, 0.1868], ["Ga", 0.0, 0.5, 0.2301], ["Ga", 0.1667, 0.8333, 0.2301], ["Ga", 0.0, 0.0, 0.2301], ["Ga", 0.1667, 0.3333, 0.2301], ["Ga", 0.3333, 0.6667, 0.2301], ["Ga", 0.3333, 0.1667, 0.2301], ["Ga", 0.5, 0.5, 0.2301], ["Ga", 0.6667, 0.8333, 0.2301], ["Ga", 0.5, 0.0, 0.2301], ["Ga", 0.6667, 0.3333, 0.2301], ["Ga", 0.8333, 0.6667, 0.2301], ["Ga", 0.8333, 0.1667, 0.2301], ["N", 0.1667, 0.6667, 0.2443], ["N", 0.3333, 1.0, 0.2443], ["N", 0.1667, 0.1667, 0.2443], ["N", 0.3333, 0.5, 0.2443], ["N", 0.5, 0.8333, 0.2443], ["N", 0.5, 0.3333, 0.2443], ["N", 0.6667, 0.6667, 0.2443], ["N", 0.8333, 1.0, 0.2443], ["N", 0.6667, 0.1667, 0.2443], ["N", 0.8333, 0.5, 0.2443], ["N", 0.0, 0.8333, 0.2443], ["N", 1.0, 0.3333, 0.2443], ["H", 0.3333, 1.0, 0.2669], ["H", 0.1667, 0.1667, 0.2669], ["H", 0.3333, 0.5, 0.2669], ["H", 0.5, 0.8333, 0.2669], ["H", 0.6667, 0.6667, 0.2669], ["H", 0.6667, 0.1667, 0.2669], ["H", 0.8333, 0.5, 0.2669], ["H", 0.0, 0.8333, 0.2669], ["H", 1.0, 0.3333, 0.2669], ["O", 0.6196, 0.23, 0.8996], ["Tb", 0.3276, 0.3386, 0.6887], ["Tb", 0.2285, 0.1751, 0.8699], ["Tb", 0.6059, 0.4079, 0.8753], ["Tb", 0.073, 0.9245, 0.6875], ["O", 0.1968, 0.8549, 0.7194], ["O", 0.4916, 0.9431, 0.8492], ["O", 0.7022, 0.9652, 0.8967], ["O", 0.9051, 0.4768, 0.8682], ["O", 0.003, 0.0675, 0.7736], ["O", 0.8062, 0.1263, 0.6643], ["Tb", 0.0088, 0.7235, 0.7495], ["O", 0.0276, 0.5541, 0.7744], ["O", 0.5488, 0.0041, 0.7206], ["Tb", 0.3642, 0.9752, 0.7544], ["Hf", 0.033, 0.3958, 0.8714], ["Hf", 0.9538, 0.6832, 0.8637], ["O", 0.2601, 0.0177, 0.9015], ["O", 0.0032, 0.5712, 0.7171], ["Tb", 0.6931, 0.1291, 0.8698], ["O", 0.2346, 0.4393, 0.7771], ["O", 0.6866, 0.8214, 0.9593], ["O", 0.147, 0.3414, 0.7197], ["O", 0.8667, 0.8022, 0.9104], ["O", 0.7215, 0.0181, 0.7769], ["Hf", 0.692, 0.6654, 0.6891], ["O", 0.4265, 0.4327, 0.7359], ["O", 0.168, 0.8446, 0.9568], ["O", 0.3582, 0.8156, 0.9025], ["O", 0.1084, 0.1089, 0.712], ["O", 0.7923, 0.9489, 0.8269], ["Tb", 0.0972, 0.9688, 0.8061], ["O", 0.8747, 0.2315, 0.8387], ["Tb", 0.4272, 0.6312, 0.749], ["O", 0.177, 0.7488, 0.8494], ["O", 0.5164, 0.9775, 0.6611], ["O", 0.9011, 0.2796, 0.7745], ["O", 0.3884, 0.6332, 0.8283], ["O", 0.8076, 0.0423, 0.7181], ["O", 0.067, 0.7393, 0.904], ["Hf", 0.7045, 0.6564, 0.9364], ["O", 0.8507, 0.6755, 0.9626], ["Tb", 0.4883, 0.1336, 0.6863], ["Hf", 0.2616, 0.4154, 0.8213], ["Hf", 0.0635, 0.4469, 0.7412], ["O", 0.3333, 0.0809, 0.8406], ["O", 0.4059, 0.3103, 0.8994], ["O", 0.9014, 0.3009, 0.7152], ["Tb", 0.7279, 0.638, 0.8078], ["O", 0.2474, 0.6171, 0.7253], ["O", 0.0128, 0.5255, 0.9572], ["Tb", 0.351, 0.4098, 0.9357], ["Tb", 0.8427, 0.9072, 0.8728], ["O", 0.0148, 1.0, 0.9591], ["O", 0.4212, 0.3662, 0.8298], ["Hf", 0.1809, 0.6787, 0.6873], ["O", 0.8312, 0.6502, 0.6628], ["O", 0.1591, 0.5409, 0.9015], ["O", 0.6644, 0.2775, 0.7207], ["O", 0.3982, 0.8039, 0.7768], ["Hf", 0.5638, 0.36, 0.7434], ["Tb", 0.8669, 0.4075, 0.8126], ["Hf", 0.3139, 0.9186, 0.8691], ["Tb", 0.5634, 0.8564, 0.8094], ["O", 0.4945, 0.9996, 0.9583], ["O", 0.6454, 0.3032, 0.66], ["O", 0.6372, 0.3105, 0.9608], ["O", 0.0218, 0.5208, 0.6621], ["O", 0.613, 0.7195, 0.7809], ["O", 0.6453, 0.2865, 0.8372], ["O", 0.1444, 0.3234, 0.9573], ["Tb", 0.8216, 0.4412, 0.6886], ["O", 0.3229, 0.1603, 0.6629], ["O", 0.883, 0.7974, 0.7155], ["O", 0.098, 0.4647, 0.8275], ["O", 0.1131, 0.1956, 0.8237], ["O", 0.7511, 0.6552, 0.8571], ["O", 0.0419, 0.0702, 0.8989], ["Tb", 0.2015, 0.68, 0.8048], ["O", 0.9014, 0.2585, 0.9004], ["O", 0.6069, 0.7627, 0.7163], ["O", 0.1762, 0.8492, 0.7827], ["O", 0.3255, 0.6705, 0.6637], ["Hf", 0.1719, 0.6785, 0.9341], ["O", 0.0305, 0.8953, 0.8525], ["Tb", 0.4529, 0.1514, 0.9345], ["O", 0.173, 0.8267, 0.661], ["Hf", 0.6459, 0.9429, 0.6873], ["O", 0.5101, 0.6357, 0.9095], ["O", 0.5672, 0.1692, 0.7738], ["O", 0.3077, 0.1366, 0.7823], ["Hf", 0.7313, 0.1583, 0.7438], ["O", 0.3907, 0.1921, 0.7241], ["Hf", 0.0656, 0.9098, 0.9258], ["Tb", 0.2102, 0.2279, 0.7525], ["O", 0.898, 0.7931, 0.7807], ["O", 0.3337, 0.2185, 0.9602], ["O", 0.2273, 0.3945, 0.868], ["Hf", 0.9908, 0.1842, 0.6912], ["O", 0.6932, 0.5204, 0.7171], ["O", 0.6771, 0.8134, 0.6608], ["O", 0.922, 0.6233, 0.8204], ["O", 0.5158, 0.5089, 0.6655], ["Hf", 0.9075, 0.1301, 0.8037], ["Tb", 0.959, 0.149, 0.9362], ["Tb", 0.5438, 0.8594, 0.9336], ["O", 0.5335, 0.5212, 0.9621], ["Hf", 0.4793, 0.2323, 0.8103], ["O", 0.628, 0.4278, 0.7858], ["Tb", 0.7969, 0.8792, 0.7514], ["Tb", 0.3665, 0.6396, 0.8778], ["O", 0.9828, 0.0233, 0.6612], ["Tb", 0.8108, 0.3739, 0.9318], ["O", 0.3329, 0.6802, 0.9572], ["O", 0.8201, 0.1952, 0.9601], ["O", 0.1474, 0.3129, 0.6622], ["O", 0.7271, 0.5129, 0.9128]]}, "definitions": "The barrier for holes is the channel's valence edge less the insulator's, and that for electrons is the insulator's conduction edge less the channel's. By our own rule, the glass's valence edge passes over one filled level for every 20 anions, which in oxides usually puts it 0.2 to 0.7 eV under the highest, and with nitrogen can put it further. Its conduction edge passes over up to as many empty levels that are spread over fewer than ten atoms.", "run_times": ["r²SCAN and HSE06 on the channel's crystal in our DFT code (4 atoms): 11 s on 16 vCPUs (Intel Xeon).", "melt, quench and vibrations of the glass with PET-MAD, 6 runs (100 atoms): 2,439 to 3,209 s each on 4 vCPUs (AMD EPYC).", "r²SCAN relaxation of the glass in our DFT code, 6 runs (100 atoms): 208 to 530 s each on 16 vCPUs (AMD EPYC, Intel Xeon).", "levels of the glass in our DFT code, once with HSE06 and twice with dielectric-dependent PBE0, 6 runs (100 atoms): 342 to 630 s each on 16 vCPUs (AMD EPYC).", "melt and quench of the insulator on the channel with PET-MAD, 10 runs (285 atoms): 802 to 1,976 s each on 16 vCPUs (AMD EPYC, Intel Xeon).", "r²SCAN relaxation of the stack in our DFT code, 10 runs (375 atoms): 409 to 925 s each on 16 vCPUs (AMD EPYC, Intel Xeon)."]}